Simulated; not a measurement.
{"step": "Si–O + HF → Si–F + H–O", "site": "one of the stack's own Si–O bonds", "place": "1.7 Å into the amorphous SiO₂ from interface 1, β-Ga₂O₃(-201) under amorphous SiO₂", "stack": "amorphous SiO₂ on β-Ga₂O₃(-201)", "series": ["the reactions of one bond (at Si182–O220, one of the stack's own Si–O bonds) in a stack of amorphous SiO₂ on β-Ga₂O₃(-201), by the reagent", "the step X–Y + HF → X–F + H–Y (X and Y are the bond's own atoms), at the bonds of one interface in a stack of amorphous SiO₂ on β-Ga₂O₃(-201), at interface 1, β-Ga₂O₃(-201) under amorphous SiO₂"], "model": "The clean cell has 249 atoms and is 10.6 × 10.6 Å in the plane. It repeats 14 Å of β-Ga₂O₃ and 13 Å of amorphous SiO₂, with no vacuum. The periodic stack has 14 Å of β-Ga₂O₃(-201), at its own lattice, and 13 Å of amorphous SiO₂, with two abrupt interfaces and no hydrogen. The glass was melted and quenched between the crystal's faces, with springs to keep the crystal whole, on the learned potential NEP89, and then annealed on the learned potential PET-MAD, while a restraint kept the layers from polarising along the normal. This one was chosen from 8 that r²SCAN relaxed, by their energies, gaps, built-in fields and odd coordinations. r²SCAN aged it by keeping whichever of 210 local disturbances lowered it, and relaxed its atoms and its period. In r²SCAN its highest filled orbital is a tail state, mostly on one O atom. It is one model of many possible local structures. In HSE06 the clean stack has filled states on O up to 0.4 eV over the crystal's valence edge, which can take a hole from a defect.", "method": "Plane-wave PAW DFT in our DFT code, with waves that fade out about a cutoff of 510 eV and end at 561, the one k-point (¼, ¼, ¼) and 0.01 eV of Gaussian smearing. A model of springs sketched routes for this step, with its possible partners and the sides from which they meet. PET-MAD and another learned potential followed those, and proposed 3 routes. The meta-GGA r²SCAN took a single point at each one's top, and relaxed the ends of each, with all atoms free in a fixed lattice. It ran a climbing-image nudged elastic band of five inner images on 2 of them, and the one with about the lowest top is given, with a preference for the named bonds and for low ends. The screened hybrid HSE06 then relaxed that route's ends and band again. The values in the double range-separated hybrid HISS are single points on HSE06's structures. The values in r²SCAN+rVV10 and the GGA RPBE are single points on r²SCAN's structures. The periodic images of each stage's fitted dipole are removed by this study's own model of layered dielectrics. Every functional's start, top and end were solved with a search for lower electronic states. This is one step at one site of one model, and another mechanism can be lower. The energies have no vibrations, tunnelling or temperature.", "known_errors": "Against 10 measured activation energies of H₂'s reaction with dangling bonds and of the H's loss, with zero-point terms, HSE06 was 0.35 eV off on average (16% of their size). That missed our marks, but beat predicting no change between like cases. The others' mean misses were: HISS 0.36 eV (17%), r²SCAN 0.39 eV (18%). At the Si and Ge of a channel, its barriers counted from H₂ in the gas were on average 0.33 eV too low (21%), and its energies to free an H atom 0.48 eV too high (18%). Some of the measured barriers count from H₂ dissolved in the oxide, which could move that first error by 0.1 eV (6%) either way. Those are all in Si, SiGe, SiC or SiO₂, and no other material's, passivant's or step's energy was checked. In 162 cases drawn at random, a wider search from another seed found a top over 0.1 eV lower in r²SCAN for 11, by up to 1.05 eV (65% of its barrier). In 124 cases, VASP's r²SCAN barrier on the same structures differed by 0.01 eV on average (0.9%).", "notes": ["In HSE06 and r²SCAN the step between the relaxed ends differs from its name, as O203–H251 also forms.", "In HSE06 and r²SCAN the program warned that an end may lie above its minimum, which would make the barrier from it too low.", "In HSE06 and r²SCAN the top is that of the reactants' approach, and F250–H251 breaks between later images, so no rates are given.", "In r²SCAN another route's start, with the reactants placed otherwise, lies 0.09 eV under this one's, so the barrier from there is that much higher."], "conventions": "The reaction energy is the end's less the start's. Each is this route's own local minimum, with the reactants or the products side by side, and their lowest form can lie well under it. Atoms keep their numbers in the clean stack, but for added ones and the site's own H, which follow those, and z runs across the layers. Each near atom is given in one periodic image, so a bond may cross the cell's edge. An IAO charge is an atom's charge in our DFT code's intrinsic atomic orbitals.", "bonds_in_HSE06": {"broken": ["Si182–O220", "F250–H251"], "formed": ["Si182–F250", "O203–H251", "O220–H251"]}, "barrier_eV": {"HSE06": 0.87, "HISS": 0.91, "r²SCAN": 0.82, "r²SCAN+rVV10": 0.82, "RPBE": 0.84}, "reverse_barrier_eV": {"HSE06": 1.9, "HISS": 2.0, "r²SCAN": 1.86, "r²SCAN+rVV10": 1.84, "RPBE": 1.63}, "reaction_energy_eV": {"HSE06": -1.03, "HISS": -1.09, "r²SCAN": -1.04, "r²SCAN+rVV10": -1.03, "RPBE": -0.79}, "eV over the neutral site alone and HF in the gas": {"start": {"HSE06": 0.11, "HISS": 0.04, "r²SCAN": -0.1, "r²SCAN+rVV10": -0.27, "RPBE": 0.57}, "top": {"HSE06": 0.99, "HISS": 0.95, "r²SCAN": 0.72, "r²SCAN+rVV10": 0.54, "RPBE": 1.41}, "end": {"HSE06": -0.92, "HISS": -1.05, "r²SCAN": -1.14, "r²SCAN+rVV10": -1.3, "RPBE": -0.22}}, "agreement_of_the_functionals": {"spread_of_the_barrier": "0.09 eV, or 10% of HSE06's barrier", "all_give_the_reaction_energy_one_sign": true}, "paths": {"HSE06": {"distance_along_it_angstrom": [0.0, 1.77, 4.09, 6.36, 8.73, 11.4, 13.73], "uncorrected_energy_eV": [0.0, 0.01, 0.32, 0.87, 0.72, 0.24, -1.03], "lengths_angstrom": {"Si182–O220": [1.7, 1.71, 1.71, 1.7, 1.7, 2.58, 2.78], "Si182–F250": [5.54, 5.56, 4.44, 3.62, 3.13, 1.63, 1.59], "O203–H251": [6.93, 5.78, 4.97, 4.79, 3.69, 2.67, 1.18], "O220–H251": [5.72, 4.42, 3.56, 3.11, 3.11, 2.54, 1.18], "F250–H251": [0.94, 0.92, 0.95, 0.93, 0.95, 1.62, 2.88]}}, "r²SCAN": {"distance_along_it_angstrom": [0.0, 1.8, 4.36, 6.46, 8.77, 11.62, 14.26], "uncorrected_energy_eV": [0.0, 0.0, 0.39, 0.82, 0.65, 0.13, -1.04], "lengths_angstrom": {"Si182–O220": [1.71, 1.71, 1.71, 1.7, 1.7, 2.36, 2.75], "Si182–F250": [5.58, 5.56, 4.31, 3.63, 3.46, 1.65, 1.6], "O203–H251": [6.95, 5.8, 4.94, 4.76, 3.98, 2.87, 1.18], "O220–H251": [5.75, 4.43, 3.51, 3.1, 3.48, 2.95, 1.19], "F250–H251": [0.95, 0.93, 0.96, 0.93, 0.95, 1.65, 2.89]}}}, "hydrogen's_vibrations_in_r²SCAN": {"moving_atoms_with_all_others_held": ["H251"], "harmonic_modes_per_cm": {"start": [637, 853, 3389], "top": ["273i", 704, 3741], "end": [1065, 1148, 1529]}, "zero_point_energy_to_add_eV": {"barrier": {"H": -0.027, "D": -0.019}, "reverse_barrier": {"H": 0.044, "D": 0.031}, "reaction_energy": {"H": -0.07, "D": -0.05}}}, "electrons_in_HSE06": {"gap of β-Ga₂O₃, eV": 4.19, "start": {"iao_charges": {"F250": -0.51, "H251": 0.45, "Si182": 1.8, "O220": -0.84}}, "top": {"iao_charges": {"F250": -0.44, "H251": 0.46, "Si182": 1.79, "O220": -0.84}}, "end": {"iao_charges": {"F250": -0.54, "H251": 0.38, "Si182": 1.84, "O220": -0.82}}}, "ends_in_HSE06": {"start": [{"atom": "F250", "bonds_angstrom": {"H251": 0.94}}, {"atom": "H251", "bonds_angstrom": {"F250": 0.94}}, {"atom": "Si182", "bonds_angstrom": {"O228": 1.591, "O215": 1.591, "O224": 1.629, "O220": 1.705}, "bond_angles_degrees": [88.7, 103.3, 106.7, 109.3, 123.8, 125.4]}, {"atom": "O220", "bonds_angstrom": {"Si174": 1.667, "Si182": 1.705, "Ga59": 2.068}, "bond_angles_degrees": [97.9, 128.5, 128.9]}], "end": [{"atom": "F250", "bonds_angstrom": {"Si182": 1.592}}, {"atom": "H251", "bonds_angstrom": {"O203": 1.176, "O220": 1.179}, "bond_angles_degrees": [169.3]}, {"atom": "Si182", "bonds_angstrom": {"F250": 1.592, "O215": 1.592, "O228": 1.614, "O224": 1.64}, "bond_angles_degrees": [99.3, 105.8, 109.8, 111.1, 113.6, 115.7]}, {"atom": "O220", "bonds_angstrom": {"H251": 1.179, "Si174": 1.649, "Ga59": 1.905}, "bond_angles_degrees": [97.9, 111.9, 140.6]}]}, "near_atoms_in_HSE06_angstrom": {"start": {"H251": [1.94, -1.98, 2.09], "F250": [2.32, -1.6, 1.31], "O228": [-1.27, 1.17, -1.21], "O197": [-0.95, -1.79, -0.24], "O234": [-1.67, 0.33, 1.17], "O206": [2.25, -0.02, -0.74], "Si159": [-2.05, 1.52, 0.16], "Si182": [-0.74, 0.76, -2.66], "O222": [1.0, -1.9, -2.13], "Si174": [1.94, -0.6, -2.21], "O220": [0.89, 0.42, -3.01], "O201": [-0.87, -1.68, 2.49], "O184": [2.05, 2.51, -0.54], "O241": [2.05, 1.23, 1.75], "O215": [-1.5, -0.55, -3.14], "O236": [0.83, 0.0, 3.74], "Si179": [0.1, -1.44, 3.75], "O224": [-0.6, 2.14, -3.51], "O204": [1.3, -2.51, 3.46], "Si171": [2.65, 3.34, -1.81], "O189": [3.25, -0.76, -3.12], "O203": [2.61, 2.52, -3.16], "O211": [3.51, 0.0, 3.58], "Ga59": [0.87, 0.93, -5.01], "O246": [-3.06, 2.5, -3.54], "Si158": [-1.69, 3.16, -4.12], "O209": [4.89, -2.66, 0.98], "Si167": [1.91, -4.0, 3.6], "O141": [-0.82, 0.42, -5.56], "O212": [3.3, -3.94, 2.78], "O137": [1.97, -0.33, -5.77], "O149": [1.42, 2.54, -5.56], "Ga58": [3.15, 2.89, -4.85]}, "top, those over 0.1 Å from the start": {"H251": [0.0, 0.0, 0.0], "F250": [0.43, 0.31, 0.76], "O228": [-1.26, 1.06, -1.17], "O234": [-2.05, 0.25, 1.14], "O206": [2.38, -0.18, -0.72], "Si159": [-2.15, 1.5, 0.14], "O201": [-0.93, -1.59, 2.54], "O184": [1.99, 2.37, -0.58], "O241": [2.39, 1.21, 1.8], "O189": [3.23, -0.85, -3.16], "O211": [3.54, -0.06, 3.72], "O209": [4.78, -2.56, 0.97], "Si167": [1.89, -3.89, 3.57]}, "end, those over 0.1 Å from the start": {"H251": [1.96, 1.61, -3.09], "F250": [-0.02, 0.69, -1.21], "O228": [-2.38, 1.3, -1.39], "O234": [-1.74, 0.39, 1.01], "O206": [2.43, -0.09, -0.76], "Si159": [-2.34, 1.64, 0.19], "Si182": [-1.15, 0.83, -2.32], "O222": [0.97, -1.76, -2.22], "Si174": [2.08, -0.6, -2.27], "O220": [1.45, 0.56, -3.26], "O201": [-0.86, -1.56, 2.42], "O241": [1.98, 1.04, 1.76], "O215": [-1.4, -0.56, -3.06], "O236": [0.72, 0.07, 3.84], "O224": [-0.68, 2.07, -3.28], "O204": [1.23, -2.44, 3.52], "Si171": [2.62, 3.39, -1.7], "O189": [3.43, -1.01, -3.04], "O203": [2.59, 2.6, -3.1], "O211": [3.38, -0.07, 3.72], "Ga59": [0.92, 0.81, -5.08], "O246": [-3.1, 2.6, -3.63], "O209": [4.82, -2.5, 1.05], "Si167": [1.85, -3.91, 3.57], "O212": [3.22, -3.88, 2.71], "O137": [2.02, -0.39, -5.88]}}, "other_routes_in_r²SCAN": ["Its top lies 0.39 eV over the given one's, and in it O203–H251 also forms."], "run_times": ["r²SCAN relaxation in our DFT code (249 atoms): 51 s on 16 vCPUs (AMD EPYC).", "r²SCAN single point with a search for lower states in our DFT code (249 atoms): 101 s on 16 vCPUs (AMD EPYC).", "sketches of the reaction's routes from a model of springs: 5 s on 2 vCPUs (AMD EPYC).", "searches for saddles and their ends with a learned potential, and not DFT (251 atoms): 84 s on one shared H100.", "r²SCAN single point in our DFT code, 3 runs (251 atoms): 62 to 67 s each on 16 vCPUs (AMD EPYC, Intel Xeon 6975P-C).", "r²SCAN relaxation of a reaction's end in our DFT code, 2 runs (251 atoms): 88 to 186 s each on 16 vCPUs (AMD EPYC).", "search of the reaction's routes with the learned potential PET-MAD (251 atoms): 943 s on 16 vCPUs (AMD EPYC).", "r²SCAN relaxation of a reaction's end in our DFT code, 6 runs (251 atoms): 11 to 13 s each on one H100.", "r²SCAN elastic band in our DFT code, 3 runs (251 atoms): 48 to 71 s each on one H100.", "r²SCAN single point with a search for lower states in our DFT code, 3 runs (251 atoms): 12 s each on one H100.", "HSE06 relaxation in our DFT code (249 atoms): 293 s on 16 vCPUs (AMD EPYC).", "HSE06 single point with a search for lower states in our DFT code (249 atoms): 37 s on one H200.", "HSE06 relaxation of a reaction's end in our DFT code, 2 runs (251 atoms): 13 s each on one H100.", "HSE06 elastic band in our DFT code (251 atoms): 154 s on one H100.", "HSE06 single point with a search for lower states in our DFT code, 3 runs (251 atoms): 37 to 38 s each on one H100.", "HISS single point with a search for lower states in our DFT code, 4 runs (249 to 251 atoms): 52 to 61 s each on one H100.", "RPBE single point with a search for lower states in our DFT code, 3 runs (251 atoms): 11 to 12 s each on one H100.", "RPBE single point with a search for lower states in our DFT code (249 atoms): 153 s on 16 vCPUs (Intel Xeon).", "r²SCAN+rVV10 single point with a search for lower states in our DFT code, 3 runs (251 atoms): 11 to 13 s each on one H100.", "r²SCAN+rVV10 single point with a search for lower states in our DFT code (249 atoms): 170 s on 16 vCPUs (Intel Xeon).", "r²SCAN displacements of hydrogen in our DFT code, 3 runs (251 atoms): 282 to 340 s each on 16 vCPUs (AMD EPYC 9755)."]}